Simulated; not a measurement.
{"material": "amorphous Si₁₄As₁₁Te₇₅", "family": "selector and phase-change alloys", "design": {"base": "Te", "second": "As", "second_percent": 11, "third": "Si", "third_percent": 14, "fourth": null, "fourth_percent": 0}, "nominal_atomic_percent": {"As": 11.0, "Si": 14.0, "Te": 75.0}, "method": "One cell of this glass, which learned potentials quenched from the melt and DFT then relaxed. One cell's values scatter about the glass's. The melts were cooled under a load, which was chosen to bring six trial glasses near their measured densities. So fast a quench leaves more disorder than a real glass has, and the composition may really crystallise or unmix. VASP then calculated the cells in r²SCAN+rVV10 at one k-point, without spin. A cell counts as relaxed if no force is over 0.15 eV/Å. A learned potential proposes how the ions follow a strain or a field, and directions in which it slides are pinned. That can leave one cell's modulus a fifth too high. The moduli are Voigt's averages, an upper bound. Neighbours are counted within 0.4 Å of the sum of their covalent radii but not across four-membered rings, and their means are over the atoms. The mean bond length averages each kind of bond's median. The formation energy is from the elements' crystals and molecules, whose runs had their own cutoff and k-meshes, with no correction. The electrons' responses are plain r²SCAN's. The spectrum is of independent electrons on a finer mesh, with the empty bands raised by HSE06's shift. Tauc's line is fitted where α is 100,000 to 400,000 per cm. The index is at 1550 nm, from that spectrum alone. The index leaves out the defects' absorption, below the Tauc gap or under 0.25 eV in r²SCAN. A nearly gapless cell's index can be a fifth from the others'.", "check_against_measurements": {"summary": "Against measurements on chalcogenide films and glasses, this method's mean error, and its root-mean-square error in a change, were: density 3% low and 4% (32 cases, and 1 with no value); Young's modulus 14% low and 20% (32 cases); index 7% high and 11% (18 cases); dielectric constant κ 4% high and 24% (8 cases, and 2 with no value); Tauc gap 22% low and 29% (27 cases). Over amorphous materials of all sorts, they were 1% high and 2% for 50 bond lengths, and 1% high and 13% for 53 coordination numbers. Between like materials the Tauc gap did no better than predicting no change. There were too few cases to judge dielectric constant κ. No formation energy or thermal conductivity was compared.", "properties": {"density": {"bar": "met", "least_change_taken_as_resolved": "10%"}, "Young's modulus": {"bar": "missed, with an error in a change of 20%, against a bar of 13% and 44% for predicting no change", "least_change_taken_as_resolved": "22%"}, "refractive index": {"bar": "missed, with an error in a change of 11%, against a bar of 3.5% and 22% for predicting no change", "least_change_taken_as_resolved": "13%"}, "mean bond length": {"bar": "missed, with an error in a change of 2.7% among films, against a bar of 2% and 22% for predicting no change", "least_change_taken_as_resolved": "4%"}, "mean coordination number": {"bar": "missed, with an error in a change of 13% (15% among films), against a bar of 10% and 69% for predicting no change", "least_change_taken_as_resolved": "17%"}}, "failed": {"Tauc gap, between like materials": "an error in a change of 29%, against a bar of 9% and 24% for predicting no change"}}, "atoms_in_the_cell": {"As": 12, "Si": 14, "Te": 76}, "density_g_per_cm3": 5.111, "youngs_modulus_gpa": 17.866, "mean_coordination": 2.451, "mean_bond_length_angstrom": 2.645, "formation_energy_ev_per_atom": 0.074, "refractive_index": 3.849, "tauc_gap_ev": 0.846, "bulk_modulus_gpa": 15.382, "shear_modulus_gpa": 6.838, "hse06_gap_between_levels_at_gamma_ev": 0.972, "failures": ["It gave no response to a field. Its ε∞ was very uneven or far too large, as a level in the gap can make it, and is left out."], "structure_from_the_learned_potential": {"cubic_cell_side_angstrom": 15.16, "positions_angstrom": {"As": [[5.047, 8.729, 9.754], [6.821, 0.576, 3.374], [8.117, 10.872, 2.481], [10.569, 6.823, 11.241], [13.775, 5.417, 8.183], [2.399, 1.02, 9.744], [13.83, 9.2, 8.973], [13.818, 11.256, 5.453], [14.707, 1.499, 12.013], [11.496, 4.378, 8.166], [4.289, 6.28, 5.82], [1.483, 15.038, 11.72]], "Si": [[4.348, 3.651, 3.872], [10.472, 2.368, 5.021], [9.343, 7.634, 1.242], [1.989, 0.308, 0.534], [6.551, 9.468, 11.483], [10.064, 13.681, 10.533], [7.193, 8.324, 8.748], [5.777, 7.02, 14.891], [4.062, 14.492, 9.521], [7.068, 0.005, 8.704], [10.294, 6.3, 8.949], [10.199, 10.343, 3.455], [3.999, 10.096, 13.924], [8.734, 13.143, 2.366]], "Te": [[10.503, 0.89, 7.049], [6.018, 0.065, 11.002], [14.763, 5.635, 1.739], [15.159, 11.179, 7.683], [3.298, 5.895, 3.384], [7.63, 1.831, 14.017], [13.44, 7.659, 6.737], [9.292, 12.708, 12.737], [2.13, 13.394, 5.956], [2.241, 11.925, 14.141], [2.833, 2.048, 5.067], [10.09, 7.855, 3.661], [13.147, 6.655, 10.97], [11.026, 13.616, 1.462], [10.055, 1.984, 0.038], [14.106, 1.758, 5.716], [2.978, 12.291, 10.048], [6.21, 4.384, 5.404], [1.305, 7.55, 6.337], [10.464, 4.313, 11.989], [10.179, 1.025, 10.873], [10.067, 11.297, 5.805], [4.905, 11.003, 8.404], [5.627, 8.222, 4.575], [14.045, 1.883, 9.501], [8.584, 2.596, 3.327], [13.356, 12.89, 12.073], [7.132, 9.556, 6.508], [14.866, 14.462, 0.222], [4.035, 5.164, 14.747], [8.728, 9.832, 0.139], [10.582, 4.785, 5.746], [12.191, 12.735, 9.54], [4.177, 3.128, 11.071], [12.048, 13.185, 5.695], [2.381, 3.744, 7.177], [3.709, 11.258, 4.96], [0.019, 13.2, 4.277], [1.043, 8.257, 9.613], [10.703, 8.307, 7.532], [11.563, 11.14, 13.269], [14.189, 8.936, 13.491], [5.81, 11.459, 12.809], [0.505, 3.798, 12.833], [13.997, 8.094, 2.834], [7.71, 3.919, 12.107], [8.192, 2.153, 7.992], [12.412, 1.698, 3.559], [11.264, 6.952, 14.899], [5.02, 3.596, 8.417], [3.208, 8.224, 12.442], [3.091, 11.745, 2.28], [7.436, 5.931, 1.299], [4.704, 2.444, 1.715], [7.773, 5.883, 8.734], [8.709, 9.77, 10.176], [0.421, 10.424, 0.435], [3.33, 0.506, 13.552], [11.675, 0.759, 13.198], [7.071, 14.478, 1.056], [12.15, 4.782, 1.262], [1.853, 6.885, 14.437], [0.109, 10.314, 11.36], [4.836, 9.065, 0.91], [5.121, 14.583, 7.211], [0.272, 14.781, 8.718], [14.009, 2.03, 0.278], [14.804, 4.441, 5.751], [3.484, 14.539, 2.363], [8.517, 13.139, 8.623], [1.996, 4.862, 10.762], [12.195, 11.154, 2.15], [7.24, 7.44, 12.821], [1.131, 9.093, 4.024], [8.1, 13.824, 4.709], [1.561, 2.632, 1.422]]}}, "structure_relaxed_by_dft": {"cubic_cell_side_angstrom": 15.285, "positions_angstrom": {"As": [[5.081, 8.645, 9.903], [6.966, 0.797, 3.351], [8.207, 11.093, 2.356], [10.783, 6.938, 11.237], [13.757, 5.287, 8.466], [2.449, 1.004, 9.917], [14.161, 9.071, 9.114], [13.81, 11.295, 5.625], [14.886, 1.582, 12.137], [11.424, 4.399, 8.222], [4.769, 6.643, 5.499], [1.511, 15.189, 11.929]], "Si": [[4.006, 3.592, 4.013], [10.553, 2.509, 4.962], [9.367, 7.741, 1.164], [2.012, 0.48, 0.593], [6.544, 9.443, 11.657], [10.171, 13.636, 10.488], [7.222, 8.429, 8.814], [5.716, 7.218, 15.074], [4.032, 14.51, 9.705], [7.078, 15.176, 8.726], [10.357, 6.424, 8.951], [10.296, 10.581, 3.339], [3.918, 10.313, 14.075], [8.852, 13.375, 2.23]], "Te": [[10.514, 1.056, 7.007], [6.102, 15.187, 11.065], [14.632, 6.193, 1.718], [15.271, 11.219, 7.787], [2.986, 5.88, 3.645], [7.875, 1.985, 14.131], [13.537, 7.585, 6.946], [9.461, 12.7, 12.738], [2.017, 13.398, 6.031], [2.222, 12.174, 14.46], [2.738, 1.814, 5.231], [10.457, 8.05, 3.43], [13.37, 6.632, 10.983], [11.135, 13.851, 1.275], [10.349, 1.807, 15.273], [14.098, 1.457, 5.726], [2.875, 12.314, 10.234], [6.048, 4.344, 5.299], [1.511, 7.15, 6.591], [10.978, 4.361, 11.785], [9.997, 0.823, 10.842], [9.974, 11.46, 5.73], [4.791, 10.954, 8.627], [6.765, 7.98, 4.384], [14.186, 1.933, 9.611], [8.77, 2.748, 3.12], [13.415, 12.589, 12.063], [7.056, 9.709, 6.605], [15.039, 14.657, 0.35], [4.031, 5.363, 14.722], [8.778, 9.951, 0.046], [10.764, 4.933, 5.711], [12.304, 12.704, 9.463], [4.449, 3.115, 11.158], [12.072, 13.246, 5.957], [2.193, 3.527, 7.332], [3.86, 11.479, 5.009], [15.252, 13.105, 4.306], [1.334, 8.134, 9.219], [10.875, 8.412, 7.461], [11.561, 10.981, 13.464], [14.343, 9.109, 14.14], [5.821, 11.506, 12.91], [0.63, 3.89, 12.843], [14.26, 8.5, 3.318], [8.214, 3.882, 12.051], [7.939, 2.069, 7.767], [12.467, 1.757, 3.526], [10.911, 6.533, 14.848], [5.029, 3.521, 8.431], [2.847, 8.546, 12.54], [3.179, 12.002, 2.37], [7.271, 6.249, 1.566], [4.455, 2.582, 1.752], [7.842, 5.987, 8.718], [8.686, 9.824, 10.354], [0.626, 10.64, 0.873], [3.362, 0.589, 13.712], [11.836, 1.049, 12.891], [7.132, 14.779, 1.041], [12.185, 4.905, 1.422], [1.77, 6.978, 14.582], [0.138, 10.389, 11.977], [4.738, 9.25, 0.94], [5.066, 14.457, 7.386], [0.34, 14.974, 8.824], [14.033, 1.972, 0.188], [14.799, 4.106, 5.929], [3.574, 14.954, 2.436], [8.599, 13.188, 8.555], [2.249, 4.857, 10.839], [12.334, 11.453, 2.164], [7.249, 7.426, 13.037], [1.421, 9.165, 4.535], [8.24, 14.099, 4.583], [1.464, 2.835, 1.316]]}}, "run_times": ["melt and quench on a learned NEP in LAMMPS, and an anneal on PET-MAD-S 1.6, 6 runs (97 to 102 atoms): 869 to 1,373 s each on 4 vCPUs (AMD EPYC).", "r²SCAN+rVV10 relaxation in VASP, 6 runs (97 to 102 atoms): 1,097 to 2,362 s each on 16 vCPUs (AMD EPYC, Intel Xeon).", "r²SCAN response to a field in VASP, 4 runs (97 to 102 atoms): 4,176 to 7,148 s each on 16 vCPUs (AMD EPYC).", "r²SCAN+rVV10 force constants in VASP, 4 runs (97 to 102 atoms): 641 to 827 s each on 16 vCPUs (AMD EPYC, Intel Xeon).", "r²SCAN+rVV10 elastic constants in VASP, 5 runs (97 to 102 atoms): 1,042 to 1,364 s each on 16 vCPUs (AMD EPYC, Intel Xeon).", "HSE06 levels in VASP, 4 runs (97 to 102 atoms): 172 to 233 s each on 16 vCPUs (AMD EPYC, Intel Xeon).", "r²SCAN optical spectrum in VASP, 4 runs (97 to 102 atoms): 410 to 594 s each on 16 vCPUs (Intel Xeon).", "r²SCAN+rVV10 elastic constants in VASP, with no result: 1,276 s on 16 vCPUs (Intel Xeon)."]}